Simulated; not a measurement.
{"formula": "GdSn3", "space_group": "Pm-3m", "property": "magnetic ground state among collinear orders", "method": {"name": "r²SCAN", "program": "dft", "known_error": "On compounds whose moments are Gd's in our tests, it told rightly whether a magnet has a net moment or is an antiferromagnet in 74 of 88, and gave a net moment to 14 of the 68 antiferromagnets. Its competing phases and elements may have used one too. Put on one zero, their energies agreed within 0.13 meV per atom in nine of ten, but about one magnetic run in fifty ended in another state."}, "notes": ["The moments are spins alone, and a site's is that within a sphere whose radius is about 0.4 of its atom's shortest bond.", "The values with spin–orbit coupling rest on a further run, with no atom moved and the spins started along c. All the others leave it out.", "r²SCAN puts grey tin, the reference for Sn, about 0.1 eV per atom too far below white tin, the metal (against the real difference in Mehl et al., arXiv:2010.07168). So a metal's formation energy can be about 0.1 eV too high for each Sn atom, as our fit to measured intermetallics also finds, with a wide scatter. That changes its energy above the hull only where elemental Sn is a competing phase.", "r²SCAN can choose the wrong magnetic order in a metal."], "caution": "Some of these results are doubtful; see the notes after them.", "structure": {"cell": {"a": 4.704}, "sites": [["Gd", "1a", 0, 0, 0], ["Sn", "3c", 0, 0.5, 0.5]], "relaxed_in": "r²SCAN", "starting_structure": "a measured one from the Crystallography Open Database"}, "values": {"magnetic_order": "antiferromagnetic", "kind_of_order_is_decided_in_this_method": true, "net_moment_μB_per_formula_unit": 0.0, "site_moments_μB": {"Gd": [7.13, -7.13], "Sn": [0.04, -0.04, 0.0]}, "with_spin_orbit": {"sizes_of_spin_moments_μB": {"Gd": 7.1}}, "without_it_on_the_same_k_points": {"sizes_of_spin_moments_μB": {"Gd": 7.12}}, "list_of_orders": [{"order": "the ground state's order (spins opposed in 1/3 of the Gd–Gd pairs at 4.70 Å)", "energy_meV_per_magnetic_atom": -29}, {"order": "spins opposed in 2/3 of the Gd–Gd pairs at 4.70 Å", "energy_meV_per_magnetic_atom": -14.4}, {"order": "spins opposed in all of the Gd–Gd pairs at 4.70 Å", "energy_meV_per_magnetic_atom": -10.0}, {"order": "parallel spins", "energy_meV_per_magnetic_atom": 0}]}, "measured": ["The measured magnetic order is antiferromagnetic, with k = (1/2, 0, 0), as inferred indirectly, from measurements including Mössbauer spectroscopy (quoted by Deniszczyk et al., Acta Physica Polonica A, 2015).", "A real order can be non-collinear, or repeat over a longer distance than any of the few arrangements that are calculated."], "ground_state": {"method": "r²SCAN", "program": "dft", "energy_above_hull_meV_per_atom": 46}, "notes_on_the_results": {"notes": ["By their coarse meshes of k-points, the list's energies can be several meV off.", "Spins are opposed in 1/3 of the Gd–Gd pairs at 4.70 Å and in 2/3 at 6.65 Å. The spins form alternating (100) layers, 4.7 Å apart.", "This is the lowest state found from four collinear starts. The list's distances and energies, per Gd, are from rougher runs with fewer k-points, on the structure relaxed from parallel spins. With the full k-points, and relaxed only where that promised a gain, this state lies 27 meV per Gd below parallel spins. Relaxing this order promised next to no gain, so its structure is the one to which the parallel start relaxed."]}}